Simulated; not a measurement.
{"formula": "TlSb4F13", "space_group": "I-4", "property": "Seebeck coefficient against doping and temperature", "of": {"carriers": "holes"}, "method": {"name": "Boltzmann equation at a constant relaxation time, on HSE06's bands with spin–orbit coupling, as our own script fitted them to its levels and r²SCAN's", "program": "The DFT code and BoltzTraP2 26.3.1", "known_error": "In our only tests with gaps over 1 eV in r²SCAN, on three oxides and TiCoSb, whose gaps reach 2.2 eV, it fell short of all 14 measured coefficients, typically by a third."}, "notes": ["BoltzTraP2 interpolated the bands from 75 k-points that symmetry leaves distinct, and misses further points near the edges by about 3 meV.", "Each mass is that of one parabolic band with as many holes and the same conductivity or Seebeck coefficient.", "The values without an axis are for grains of all orientations side by side.", "While one sign of carrier conducts, the coefficient depends on how the relaxation time changes with energy, and not on its length. The second set of values has scattering in proportion to the density of states, which in doped crystals missed measurements by more, nearly always falling short, and sometimes had the wrong sign.", "Doping only moves the Fermi level in the static crystal's bands, which is crude at 10²¹ per cm³. Phonon drag and polarons are left out, and whether the crystal can be so doped or so heated isn't calculated.", "The remaining notes are on the crystal's structure and ground state.", "Without spin–orbit coupling, the gap in r²SCAN of a halide of Tl or Pb is typically about 10% too narrow."], "caution": "Some of these results are doubtful; see the notes after them.", "structure": {"cell": {"a": 9.559, "c": 6.564}, "sites": [["Tl", "2a", 0, 0, 0], ["Sb", "8g", 0.0218, 0.3003, 0.4958], ["F", "2c", 0, 0.5, 0.25], ["F", "8g", 0.0736, 0.8489, 0.6542], ["F", "8g", 0.0813, 0.3676, 0.904], ["F", "8g", 0.0993, 0.7653, 0.2774]], "relaxed_in": "r²SCAN", "starting_structure": "a measured one from the Crystallography Open Database"}, "values": {"net_doping_per_cm3": [1e+18, 1e+19, 1e+20, 1e+21], "seebeck_coefficient_microvolt_per_K": {"300 K": [698, 500, 304, 120], "600 K": [768, 570, 372, 177], "900 K": [807, 609, 411, 215]}, "seebeck_coefficient_with_scattering_by_density_of_states_microvolt_per_K": {"300 K": [650, 452, 256, 80], "600 K": [726, 528, 330, 139], "900 K": [775, 577, 379, 187]}, "seebeck_coefficient_by_axis_microvolt_per_K": {"a": {"300 K": [704, 505, 309, 128], "600 K": [775, 577, 378, 184], "900 K": [812, 614, 415, 218]}, "c": {"300 K": [690, 491, 294, 106], "600 K": [755, 556, 358, 163], "900 K": [798, 600, 401, 207]}}, "conductivity_over_relaxation_time_1e18_per_ohm_m_s": {"300 K": [0.0056, 0.056, 0.55, 5.2], "600 K": [0.0045, 0.045, 0.44, 4.1], "900 K": [0.0036, 0.035, 0.35, 3.3]}, "conductivity_over_relaxation_time_by_axis_1e18_per_ohm_m_s": {"a": {"300 K": [0.0052, 0.052, 0.52, 5.0], "600 K": [0.0044, 0.044, 0.44, 4.1], "900 K": [0.0036, 0.036, 0.36, 3.3]}, "c": {"300 K": [0.0064, 0.064, 0.63, 5.6], "600 K": [0.0047, 0.047, 0.46, 4.0], "900 K": [0.0035, 0.035, 0.35, 3.1]}}, "fermi_level_below_the_valence_band_top_eV": {"300 K": [-0.15, -0.09, -0.03, 0.06], "600 K": [-0.35, -0.23, -0.11, 0.02], "900 K": [-0.58, -0.4, -0.22, -0.03]}, "conductivity_mass_in_electron_masses": {"300 K": [5.1, 5.1, 5.1, 5.4], "600 K": [6.3, 6.3, 6.3, 6.9], "900 K": [7.9, 7.9, 8.0, 8.6]}, "seebeck_mass_in_electron_masses": {"300 K": [4.9, 4.9, 4.9, 4.5], "600 K": [4.2, 4.2, 4.2, 3.9], "900 K": [3.8, 3.8, 3.8, 3.6]}, "highest_power_factor_over_relaxation_time_1e10_W_per_m_K2_s": {"300 K": 8.1, "600 K": 13, "900 K": 15}, "doping_at_that_power_factor_per_cm3": {"300 K": 6e+20, "600 K": 9e+20, "900 K": 1e+21}, "seebeck_coefficient_at_that_power_factor_microvolt_per_K": {"300 K": 160, "600 K": 183, "900 K": 215}, "gap_of_these_bands_eV": 5.95}, "ground_state": {"method": "r²SCAN", "program": "dft", "energy_above_hull_meV_per_atom": 0, "magnetic_order": "none"}, "notes_on_the_results": {"notes": ["The holes are so heavy that they may hop rather than move in bands, which the calculation assumes.", "The bands are r²SCAN's, corrected by a fit to HSE06's own levels at 48 k-points. Near the edges the fit misses a point that is left out of it by about 18 meV, on average.", "The bands have a gap of 5.95 eV, against a gap of 5.11 eV in r²SCAN with spin–orbit coupling.", "Within 0.3 eV of their top, the valence bands have maxima at Γ (one valley), at Γ (one valley, 0.15 eV lower) and at the zone-boundary point k = (0.5, 0.5, 0) (2 valleys, in one spin–orbit branch, 0.29 eV lower). Here k is in the reciprocal axes of the conventional cell. Near the valence band's top the fit misses one of HSE06's own levels by 56 meV, so a valley there may be only the fit's, and the holes' masses and coefficients may be well off. Valleys with a barrier of under 15 meV between them count as one. Where the coupling parts the spins, a valley that is named for a point may lie beside it.", "The highest power factor is sought among the dopings of 10¹⁷ to 10²¹ per cm³ that give the coefficient the carriers' own sign, and leave the Fermi level within 0.5 eV of the gap. At 900 K it is still rising at one of those limits."]}, "run_times": {"this_property": ["r²SCAN+SOC single point with band energies, 4 runs (18 atoms, 32 k-points): from 20 s (bands at 6 k-points) to 74 s (bands at 81 k-points) on 16 vCPUs (Intel Xeon), summing to 2.8 min.", "Gaussian-process model of a hybrid's correction to the bands, 4 runs: 1 to 2 s each on 4 vCPUs (AMD EPYC), summing to 6 s.", "HSE06+SOC single point with band energies, 7 runs (18 atoms, 3×3×3 k-mesh, bands at 6 k-points, light settings): 2.0 to 4.1 min each on 32 vCPUs (Intel Xeon), summing to 19 min.", "BoltzTraP2, band interpolation and Boltzmann transport (18 atoms, 20 bands, 75 irreducible k-points): 4 s on 4 vCPUs (AMD EPYC).", "BoltzTraP2, band interpolation and search for valleys (18 atoms, 20 bands, 75 irreducible k-points): 2 s on 4 vCPUs (AMD EPYC).", "Together these used 11 vCPU-hours."]}}